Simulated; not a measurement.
{"formula": "Am2O(PO4)2", "space_group": "Cmce", "property": "magnetic ground state among collinear orders", "method": {"name": "r²SCAN", "program": "dft", "known_error": "On compounds of Ce, Yb and the actinides in our tests, it told rightly whether a magnet has a net moment or is an antiferromagnet in 29 of 41, and gave moments to 30 of 43 that have no magnetic order."}, "notes": ["The moments are spins alone, and a site's is that within a sphere whose radius is about 0.4 of its atom's shortest bond.", "The values with spin–orbit coupling rest on a further run, with no atom moved and the spins started along c. All the others leave it out.", "Nearly all the compounds of Am from which the hull is built are copies of like elements' compounds, so a missing competing phase is likelier than usual.", "A partly filled 5f shell has several states in r²SCAN, and a calculation can end in one that is up to 0.1 eV per atom above the lowest, with another gap and another ranking of the magnetic orders. In our tests against measurement, r²SCAN bound trivalent americium too weakly, by about 0.8 eV for each Am atom, and tetravalent by 0.4. So it can make americium divalent where it really isn't.", "The moments on americium are the spins alone, without the orbital moment, which opposes the spin and is usually as large or larger. The real moments on americium, and their order, may be quite different, or they may vanish.", "The fillings of the 5f orbitals in these states weren't compared, so some of the difference between them may not be a coupling of the spins.", "r²SCAN puts the filled 5f levels of americium too high and the empty ones too low, so the real gap may be much wider than r²SCAN's, as it was by 1.5 to 2 eV in our tests of three dioxides."], "caution": "Some of these results are doubtful; see the notes after them.", "structure": {"cell": {"a": 7.003, "b": 8.965, "c": 12.541}, "sites": [["Am", "8f", 0, 0.2067, 0.0689], ["P", "8f", 0, 0.1059, 0.3578], ["O", "4a", 0, 0, 0], ["O", "8f", 0, 0.0623, 0.6271], ["O", "8f", 0, 0.1423, 0.2397], ["O", "16g", 0.1704, 0.1802, 0.417]], "relaxed_in": "r²SCAN", "starting_structure": "a guess, made by putting other elements into another crystal's structure, with its cell estimated from like compounds, by learned potentials and a fit to DFT's volumes"}, "values": {"magnetic_order": "antiferromagnetic", "kind_of_order_is_decided_in_this_method": true, "net_moment_μB_per_formula_unit": 0.0, "site_moments_μB": {"Am": [4.4, -4.4]}, "with_spin_orbit": {"sizes_of_spin_moments_μB": {"Am": 4.2}}, "without_it_on_the_same_k_points": {"sizes_of_spin_moments_μB": {"Am": 4.4}}, "list_of_orders": [{"order": "the ground state's order (spins opposed in all of the Am–Am pairs at 3.98 Å, all at 4.10 Å and none at 5.72 Å)", "energy_meV_per_magnetic_atom": -32}, {"order": "spins opposed in all of the Am–Am pairs at 3.98 Å, all at 4.10 Å and all at 5.72 Å", "energy_meV_per_magnetic_atom": -31}, {"order": "spins opposed in half of the Am–Am pairs at 3.98 Å, all at 4.10 Å and half at 5.72 Å", "energy_meV_per_magnetic_atom": -30}, {"order": "spins opposed in none of the Am–Am pairs at 3.98 Å, all at 4.10 Å and none at 5.72 Å", "energy_meV_per_magnetic_atom": -28}, {"order": "parallel spins", "energy_meV_per_magnetic_atom": 0}]}, "ground_state": {"method": "r²SCAN", "program": "dft", "energy_above_hull_meV_per_atom": 47}, "notes_on_the_results": {"notes": ["By their coarse meshes of k-points, the list's energies can be several meV off.", "Spins are opposed in all of the Am–Am pairs at 3.98 Å and in all at 4.09 Å. The spins form (001) layers 1.7 to 4.5 Å apart, two up and two down. The pairs that O bridges at over 140° are Am–O–Am at 4.09 Å (180°), all opposed.", "This is the lowest state found from 11 collinear starts. The list's distances and energies, per Am, are from rougher runs with fewer k-points, on the structure relaxed from parallel spins. With the two compared states relaxed and with the full k-points, this state lies 33 meV per Am below parallel spins. The list leaves out further states, from −27 up."]}}